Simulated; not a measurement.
{"formula": "CeAg3F7", "space_group": "Cm", "property": "band gap under pressure", "method": {"name": "r²SCAN, from cells of slightly less and more volume with the shape and atoms relaxed, at 0 K", "program": "dft", "known_error": "In our tests of r²SCAN on nine mostly stiff crystals without moments, the gap's dE/d ln V was on average 1.0 eV from the measured one and its dE/dP 7 meV per GPa, though a soft crystal's error per GPa can be many times that."}, "notes": ["The remaining notes are on the crystal's structure and ground state.", "r²SCAN puts Cu's and Ag's filled d levels too high, so such a compound's gap is typically 1 to 2 eV too narrow, and can close."], "caution": "Some of these results are doubtful; see the notes after them.", "structure": {"cell": {"a": 8.184, "b": 7.814, "c": 6.959, "beta": 126.8}, "sites": [["Ag", "2a", 0, 0, 0], ["Ag", "4b", 0.0072, 0.235, 0.5058], ["Ce", "2a", 0.5201, 0, 0.978], ["F", "2a", 0.2075, 0, 0.8783], ["F", "2a", 0.6185, 0, 0.7363], ["F", "2a", 0.8673, 0, 0.2271], ["F", "4b", 0.0959, 0.2953, 0.2379], ["F", "4b", 0.3846, 0.2317, 0.7461]], "relaxed_in": "r²SCAN", "starting_structure": "a calculated one from the Alexandria database"}, "values": {"gap_slope_with_pressure_meV_per_GPa": null, "gap_slope_with_log_volume_eV": null, "least_direct_gap_slope_with_log_volume_eV": null, "hydrostatic_bulk_modulus_GPa": 34.8}, "ground_state": {"method": "r²SCAN", "program": "dft", "energy_above_hull_meV_per_atom": 35, "band_gap_eV": 0.91, "magnetic_order": "none"}, "notes_on_the_results": {"notes": ["With 2% less and more volume (steps of 0.02 in ln V), and the shape and atoms relaxed, the pressure changes by +0.72 and −0.68 GPa, which is a bulk modulus of 34.8 GPa. Each 1% of volume changes a by 0.56%, b by 0.05% and c by −0.36%, and the angles too.", "The r²SCAN gap changes by −2 meV when squeezed and by +30 meV when stretched. Those make no single slope. The squeezed side alone gives a dE/d ln V of 0.12 eV and the stretched side 1.48, and neither counts as a result.", "The least direct gap changes by −4 meV when squeezed and by +30 meV when stretched. Those make no single slope. The squeezed side alone gives a dE/d ln V of 0.20 eV and the stretched side 1.50, and neither counts as a result.", "Its elastic constants give a hydrostatic bulk modulus of 37.6 GPa instead, so the modulus and any slopes are rough."]}, "run_times": {"this_property": ["r²SCAN relaxation in a fixed cell, 9 runs (11 atoms, 245 k-points): from 10 s (2 steps) to 73 s (5 steps) on 16 vCPUs, summing to 5.7 min.", "r²SCAN single point with band energies, 2 runs (11 atoms, 128 k-points, bands at 63 k-points): 35 to 37 s each on 4 vCPUs (Intel Xeon).", "r²SCAN single point with band energies (11 atoms, 128 k-points, bands at 77 k-points): 7 s on 16 vCPUs (AMD EPYC).", "Together these used 98 vCPU-minutes."]}}